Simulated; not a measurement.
{"series": "WOF3*, on the clean faces of conductors", "what_changes": "the face", "about": "These values are gathered from the members' own records, and the series may have further members that aren't given here. A pair of members is compared in the methods that have both. The methods disagree on it if two put it in opposite orders, each by more than any stated margin, and it's otherwise too close to tell if one is within that margin. Signs are counted likewise. A percentage is null where the mean size is within the margin. Agreement between methods doesn't show that they're right.", "quantities": [{"quantity": "the energy of WOF3(g) → WOF3*, in eV", "methods_and_checks": ["Plane-wave PAW DFT. rev-vdW-DF2 made the structures and vibrations, from starts that learned potentials proposed, and r²SCAN+rVV10, optB88-vdW and RPBE are single points on those structures. optB88-vdW is close kin to rev-vdW-DF2, so their agreement shows little, and RPBE has no dispersion, so it binds large fragments too weakly. A star marks what is adsorbed. Each fragment is alone in its cell on a clean face, where a film that grows is crowded and rough. Energies are electronic, with no zero-point energy unless they say so. Against 9 binding energies of H, O and small molecules on Ru, Rh and Ir, derived from measurements, the mean absolute error was 0.33 eV (29% of the mean size) in rev-vdW-DF2, 0.49 (43%) in r²SCAN+rVV10, 0.33 (29%) in optB88-vdW and 0.29 (25%) in RPBE. In rev-vdW-DF2, all of them were too strong. RPBE's error is mostly that of NH₃ and two alkanes, which it binds too weakly or not at all. In rev-vdW-DF2, 7 differences between them of over 0.2 eV (0.61 on average) were 25% off, and 100% had the right sign. So rev-vdW-DF2 missed our pass mark (0.2 eV and 25%, with differences under 50% off and 85% right in sign). Trends between faces are barely tested. No measured case had a halogen, a precursor or a large ligand, or was on Mo or a compound. In all 26 whole reactions that were checked against tabulated enthalpies (of metal halides, carbonyls and RuO₄), all four methods put the way from the gaseous precursor to the film too far uphill, by a mean 1.6 to 1.9 eV a molecule (47% to 57% of the mean size). Their spread doesn't show this error, and how it's shared among the steps is unknown."], "members": [{"member": "W(110)", "rev-vdW-DF2": -4.59, "r²SCAN+rVV10": -5.04, "optB88-vdW": -4.59, "RPBE": -3.29}, {"member": "tetragonal WSi₂(112)", "note": "In DFT 2 of its 5 starts didn't stay whole, and the lowest of those became WOF2* + F*, so this minimum may be a high and short-lived one, whose energy is no guide to how strongly the face binds it.", "rev-vdW-DF2": -3.36, "r²SCAN+rVV10": -3.66, "optB88-vdW": -3.38, "RPBE": -2.21}], "agreement": {"margin": 0.05, "all methods but RPBE": {"on_each_member's_sign": {"agree": 2, "disagree": 0}, "on_each_pair's_order": {"agree": 1, "disagree": 0}}, "all methods": {"on_each_member's_sign": {"agree": 2, "disagree": 0}, "on_each_pair's_order": {"agree": 1, "disagree": 0}}, "r²SCAN+rVV10 against rev-vdW-DF2": {"on_each_member's_sign": {"agree": 2, "disagree": 0}, "on_each_pair's_order": {"agree": 1, "disagree": 0}, "mean_difference": -0.375, "mean_absolute_difference_as_percent_of_the_mean_size": 9.4, "mean_absolute_difference_in_changes_between_members_as_percent_of_their_mean_size": 12.2}, "optB88-vdW against rev-vdW-DF2": {"on_each_member's_sign": {"agree": 2, "disagree": 0}, "on_each_pair's_order": {"agree": 1, "disagree": 0}, "mean_difference": -0.01, "mean_absolute_difference_as_percent_of_the_mean_size": 0.3, "mean_absolute_difference_in_changes_between_members_as_percent_of_their_mean_size": 1.6}, "RPBE against rev-vdW-DF2": {"on_each_member's_sign": {"agree": 2, "disagree": 0}, "on_each_pair's_order": {"agree": 1, "disagree": 0}, "mean_difference": 1.22, "mean_absolute_difference_as_percent_of_the_mean_size": 30.8, "mean_absolute_difference_in_changes_between_members_as_percent_of_their_mean_size": 12.2}}}]}